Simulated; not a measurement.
{"formula": "C10H12Br10S8", "space_group": "P-1", "property": "surface energy and band edges", "of": {"face": "(0 1 0)", "termination": "2 H, with S at 0.12 Å beneath it as cut"}, "method": {"name": "r²SCAN+rVV10 on a slab, with HSE06 for the band edges that are marked so", "program": "dft", "known_error": "In our tests on ten faces, ionisation energies were on average 0.4 eV off in HSE06 and 0.8 in r²SCAN, and up to 1.1 and 1.7 too low (MgO), and seven faces' affinities 0.3 and 0.4 eV off on average, and up to 0.9 and 1.2; the surface energy is untested."}, "notes": ["Layers, chains or molecules can stay where the learned potential left them, with forces under the limit, so the outer atoms' moves are unsure.", "The cut breaks no bond between nearest neighbours.", "The slab is bare and stoichiometric. A learned potential (PET-OMat) chose its cut and starting positions, from which r²SCAN+rVV10 relaxed it, with its middle held. A reconstruction may have been missed."], "caution": "The crystal's structure or ground state is in some doubt; see the notes after the results.", "values": {"surface_energy_J_per_m2": 0.15, "ionisation_energy_eV": 5.68, "electron_affinity_eV": 4.35, "ionisation_energy_hse06_eV": 6.08, "electron_affinity_hse06_eV": 4.04, "gap_at_face_eV": 1.33, "tensile_surface_stress_averaged_over_directions_N_per_m": 0.1, "outer_atoms_move_out_from_slab_middle_A": {"H": {"least": -0.07, "greatest": 0.04}}}, "structure": {"cell": {"a": 6.44, "b": 7.022, "c": 17.206, "alpha": 82.95, "beta": 80.71, "gamma": 69.42}, "sites": [["C", "2i", 0.0996, 0.2459, 0.4609], ["C", "2i", 0.262, 0.9015, 0.7267], ["C", "2i", 0.2744, 0.3725, 0.0782], ["C", "2i", 0.3237, 0.2768, 0.3132], ["C", "2i", 0.356, 0.2951, 0.2314], ["H", "2i", 0.065, 0.704, 0.5043], ["H", "2i", 0.1533, 0.0825, 0.4539], ["H", "2i", 0.1427, 0.4416, 0.0406], ["H", "2i", 0.2178, 0.2823, 0.4902], ["H", "2i", 0.4014, 0.445, 0.0625], ["H", "2i", 0.3437, 0.2087, 0.0719], ["S", "2i", 0.0638, 0.3871, 0.3661], ["S", "2i", 0.1385, 0.4252, 0.1771], ["S", "2i", 0.372, 0.8117, 0.8115], ["S", "2i", 0.4384, 0.8486, 0.643], ["Br", "2i", 0.0347, 0.9368, 0.2746], ["Br", "2i", 0.152, 0.9202, 0.0379], ["Br", "2i", 0.4166, 0.2697, 0.8833], ["Br", "2i", 0.4531, 0.3129, 0.731], ["Br", "2i", 0.4952, 0.6459, 0.4186]], "relaxed_in": "r²SCAN+rVV10", "starting_structure": "a measured one from the Crystallography Open Database", "slab": {"atoms": 120, "thickness_A": 19.7, "surface_cell": {"a": 6.44, "b": 17.21, "gamma": 99.3}}}, "ground_state": {"method": "r²SCAN+rVV10", "program": "dft", "energy_above_hull_meV_per_atom": 146, "magnetic_order": "none"}, "notes_on_the_results": {"notes": ["The remaining notes are on the crystal's structure and ground state.", "In our tests on crystals of molecules, so narrow a gap in r²SCAN+rVV10 was typically 25 to 40% narrower than HSE06's, which may itself be too narrow."]}, "run_times": {"this_property": ["The learned potential PET-OMat, first guess at the structure, which DFT may not use (40 atoms): 18 s on 4 vCPUs (AMD EPYC).", "The learned potential PET-OMat, screening and relaxations of candidate slabs, 4 runs: from 3.0 min (at most 128 atoms, 1 face) to 25 min (at most 128 atoms, 13 faces) on 16 vCPUs (AMD EPYC), summing to 41 min.", "r²SCAN+rVV10 relaxation in a fixed cell, 6 runs (cell with vacuum): from 3.2 min (40 atoms, 9 k-points, 11 steps) to 57 min (160 atoms, 2 k-points, 14 steps) on 16 vCPUs (AMD EPYC), summing to 2.1 h.", "r²SCAN+rVV10 single point, 11 runs: from 21 s (40 atoms, 32 k-points) to 4.8 min (120 atoms, 8 k-points, cell with vacuum) on 16 vCPUs, summing to 18 min.", "r²SCAN+rVV10 single point (240 atoms, 4 k-points, cell with vacuum): 4.6 min on 32 vCPUs (AMD EPYC).", "r²SCAN+rVV10 single point with band energies (240 atoms, 4 k-points, bands at 14 k-points, cell with vacuum): 9.7 min on 32 vCPUs (AMD EPYC).", "r²SCAN+rVV10 single point with band energies, 4 runs: from 10 s (40 atoms, 12 k-points, bands at 1 k-point) to 8.4 min (120 atoms, 8 k-points, bands at 17 k-points, cell with vacuum) on 16 vCPUs (AMD EPYC), summing to 12 min.", "HSE06 single point with band energies (40 atoms, 12 k-points, bands at 6 k-points): 4.7 min on 32 vCPUs (AMD EPYC).", "HSE06 single point (160 atoms, 1 k-point, cell with vacuum): 13 min on 32 vCPUs (AMD EPYC).", "HSE06 single point, 2 runs (cell with vacuum): 3.3 min (40 atoms, 4 k-points) and 10 min (80 atoms, 2 k-points) on 16 vCPUs (AMD EPYC).", "Together these used 73 vCPU-hours.", "These runs were for 3 cuts of its faces together."]}}